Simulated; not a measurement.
{"formula": "Fe2IrO6", "space_group": "P4_2/mnm", "property": "magnetic ground state among collinear orders", "method": {"name": "r²SCAN+U (U = 2.5 eV on Fe)", "program": "The DFT code, and the DFT code for spin–orbit coupling, in r²SCAN's locally collinear form", "known_error": "On oxides and halides with a U in our tests, it told rightly whether a magnet has a net moment or is an antiferromagnet in 158 of 184, missed measured ordered moments by 0.3 μB on average, and gave an order to 10 of 11 that really have none. Its competing phases and elements may have used any of our builds. Put on one zero, their energies agreed within 0.13 meV per atom in nine of ten, but about one magnetic run in fifty ended in another state."}, "notes": ["The moments are spins alone, and a site's is that within a sphere whose radius is about 0.4 of its atom's shortest bond. That holds only a third to three quarters of a 4d or 5d ion's spin.", "A label such as O2 counts that element's sites, in the structure's order.", "The values with spin–orbit coupling rest on a further run, with no atom moved and the spins started along c. All the others leave it out.", "The magnetic orders were compared without spin–orbit coupling, which is strong on Ir, and can change which is lowest."], "caution": "Some of these results are doubtful; see the notes after them.", "values": {"magnetic_order": "antiferromagnetic", "kind_of_order_is_decided_in_this_method": true, "net_moment_μB_per_formula_unit": 0.0, "site_moments_μB": {"Fe": [3.84, -3.84], "Ir": [0.59, -0.59], "O2": [0.07, -0.07]}, "with_spin_orbit": {"sizes_of_spin_moments_μB": {"Fe": 3.85, "Ir": 0.48}}, "without_it_on_the_same_k_points": {"sizes_of_spin_moments_μB": {"Fe": 3.84, "Ir": 0.6}}, "list_of_orders": [{"order": "parallel spins on Fe with Ir opposed (0.8 μB on Ir)", "energy_meV_per_magnetic_atom": 0}, {"order": "the ground state's order (spins opposed in none of the Fe–Fe pairs at 3.01 Å, all at 3.57 Å and none at 4.54 Å)", "energy_meV_per_magnetic_atom": 0.9}, {"order": "spins opposed in half of the Fe–Fe pairs at 3.01 Å, 3/4 at 3.57 Å and 1/4 at 4.54 Å (0.7 μB on Ir)", "energy_meV_per_magnetic_atom": 24}, {"order": "spins opposed in half of the Fe–Fe pairs at 3.01 Å, half at 3.57 Å and none at 4.54 Å (0.8 μB on Ir)", "energy_meV_per_magnetic_atom": 28}, {"order": "spins opposed in all of the Fe–Fe pairs at 3.01 Å, half at 3.57 Å and all at 4.54 Å (0.8 μB on Ir)", "energy_meV_per_magnetic_atom": 53}]}, "structure": {"cell": {"a": 4.54, "c": 9.13}, "sites": [["Fe", "4e", 0, 0, 0.3329], ["Ir", "2a", 0, 0, 0], ["O", "4f", 0.2933, 0.2933, 0], ["O", "8j", 0.3038, 0.3038, 0.3374]], "relaxed_in": "r²SCAN+U (U = 2.5 eV on Fe)", "starting_structure": "a guess, made by putting other elements into another crystal's structure, and relaxing or resizing it with learned potentials"}, "ground_state": {"method": "r²SCAN+U", "program": "The DFT code, and the DFT code for spin–orbit coupling, in r²SCAN's locally collinear form", "energy_above_hull_meV_per_atom": 25}, "notes_on_the_results": {"notes": ["By their coarse meshes of k-points, the list's energies can be several meV off.", "Learned potentials relaxed some other structures of this formula and put them higher, and DFT didn't calculate them, so one may still be lower.", "Spins are parallel out to 3.05 Å, and opposed in all of the Fe–Fe pairs at 3.55 Å and in all of the Fe–Ir pairs at 3.55 Å. The spins form alternating (100) layers, 2.3 Å apart.", "This is the lowest state found from 23 collinear starts. The list's distances and energies, per Fe or Ir atom, are from rougher runs with fewer k-points, on the structure relaxed from parallel spins. With the two compared states relaxed and with the full k-points, this state lies 4.3 meV per Fe or Ir atom below the state whose large Fe spins are parallel. The list leaves out further states, from +38 up.", "The electrons with a U may settle in several states, and this is the lowest that a search found in this cell.", "The crystal comes out as a metal with its U, which suits insulators: a U favours moments, and an order of charges or orbitals that would open a gap can be missed.", "That build's U acts on slightly different orbitals, and its runs started from the ground state's moments, but not from its filling of the orbitals. Of the runs with and without the coupling, the DFT code warned, as it usually does for a metal with a U, that a state with another order of spins, orbitals or charges may be lower and have a gap.", "With spin–orbit coupling, Ir's spin density can point many ways within each atom, and r²SCAN has no unique form for that. The run with it takes the locally collinear form, which follows the spin's direction at each point. The gap and Ir's spin can depend strongly on that choice, and on the code. The projected form, which is the DFT code's default and takes only the spin along one axis, tends to give narrower gaps, and the multicollinear form wider ones. None is known to be the most accurate.", "The integral of the spin density's size, whatever its direction, is 9.57 μB per formula unit with the coupling and 9.74 without it."]}}